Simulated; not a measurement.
{"formula": "Ba3PoO6", "space_group": "P2_1/c", "property": "spin–orbit splittings at the band edges", "method": {"name": "r²SCAN with spin–orbit coupling", "program": "dft", "known_error": "In our tests on 11 semiconductors with no atom heavier than tellurium, r²SCAN's split-off energies were typically 5% under the measured ones (in Carrier and Wei, arXiv:cond-mat/0403409), while its gaps are usually too narrow, and its spin splittings have had only one test against measurement (Sakano et al., arXiv:1205.3005)."}, "notes": ["The bands, and so the gap, were made self-consistent with spin–orbit coupling, with no atom moved.", "The crystal has an inversion, which with time reversal keeps every level twofold, so no band's spins are split.", "Coordinates of k are in the reciprocal axes of the conventional cell.", "The remaining notes are on the crystal's structure and ground state.", "Nearly all the compounds of Po from which the hull is built are copies of like elements' compounds, so a missing competing phase is likelier than usual."], "caution": "The crystal's structure or ground state is in some doubt; see the notes after the results.", "structure": {"cell": {"a": 6.291, "b": 6.415, "c": 10.896, "beta": 124.69}, "sites": [["Ba", "2a", 0, 0, 0], ["Ba", "4e", 0.2604, 0.0377, 0.7491], ["Po", "2d", 0.5, 0, 0.5], ["O", "4e", 0.1888, 0.0396, 0.2824], ["O", "4e", 0.2831, 0.684, 0.0432], ["O", "4e", 0.3825, 0.2413, 0.0591]], "relaxed_in": "r²SCAN", "starting_structure": "a guess, made by putting other elements into another crystal's structure, with its cell estimated from like compounds, by learned potentials and a fit to DFT's volumes"}, "values": {"r²SCAN_gap_without_the_coupling_eV": 2.27, "r²SCAN_gap_with_the_coupling_eV": 2.29, "valence_top_at": "zone-boundary point k = (0, 0.5, 0.5)", "conduction_bottom_at": "Γ", "valence_spin_splitting_meV": 0, "valence_spin_splitting_coefficient_α_eV_Å": 0, "conduction_spin_splitting_meV": 0, "conduction_spin_splitting_coefficient_α_eV_Å": 0}, "ground_state": {"method": "r²SCAN", "program": "dft", "energy_above_hull_meV_per_atom": 0, "magnetic_order": "none"}, "notes_on_the_results": {"notes": ["Without the coupling, neither edge is a threefold level that lies clear of the other bands, so no split-off energy is given.", "The remaining notes are on the crystal's structure and ground state.", "An estimate puts this formula's other structure higher. It rests on a stored DFT result in the DFT code's r²SCAN+rVV10, shifted by a fit to the scale of the DFT code's r²SCAN. Only the shift depends on a structure that a learned potential relaxed.", "Spin–orbit coupling narrows the gap in r²SCAN little, if at all. In our tests on such compounds of Pb, Bi or Po, that gap was typically 20 to 30% narrower than HSE06's, which may itself be too wide."]}, "run_times": {"this_property": ["r²SCAN+SOC single point with band energies (20 atoms, 24 k-points, with a search for the band edges over many further k-points): 26 min on 16 vCPUs (Intel Xeon)."]}}